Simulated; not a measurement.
{"material": "amorphous Hf₀.₉Lu₀.₁O₁.₉₅ on monolayer MoTe₂", "family": "amorphous insulators on monolayer channels", "design": {"channel": "MoTe2", "host": "Hf", "guest": "Lu", "share": 0.1, "nitrogen": 0}, "what": "one periodic stack of amorphous Hf₀.₉Lu₀.₁O₁.₉₅ and monolayer MoTe₂, with two interfaces", "formula": "Hf41Lu4Mo12H8O92Te24", "method": "A stack is periodic, with one perfect trigonal prismatic sheet of 12 formula units between the two faces of a film of the insulator. The film was melted and quenched alone by the learned potential PET-MAD, with every mass set to 25 u, and four hydrogens on each face, which extra anions balance (two H₂O in an oxide). Restraints kept it within 21 Å, the anions apart, and each hydrogen on an anion near its face. That potential, with D3's dispersion, laid the sheet on the film and set the stack's height. Then r²SCAN+rVV10 relaxed its atoms for up to about eight steps at Γ, and r²SCAN at one other k-point lined up the sheet and the film's middle by the potentials at their atoms. The insulator's edges are medians over 6 cells of the glass alone, which PET-MAD quenched and r²SCAN relaxed. They are from PBE0 with 1/ε∞ of exact exchange, in one snapshot of PET-MAD's zero-point and 300 K vibrations. The sheet is cut from the 2H crystal, as r²SCAN+rVV10 relaxes that. Its edges are the free sheet's in HSE06, each moved as spin–orbit coupling moves r²SCAN's. The code is our DFT code, but for the crystal, the spin–orbit shifts and the glass's ε∞, which are VASP's.", "check_against_measurements": {"summary": "This method failed its check, against 20 barriers for holes by photoemission on MoS₂ and WS₂ of one or more layers. A change of insulator was 1.31 eV off (root mean square), where 0.5 was allowed and predicting no change gives 1.28. The values were 1.0 eV off, and the worst, one each of TiO₂ and ZnO, 2.5 eV. Three changes of channel on silica were 0.95 eV off, against 0.57. Six conduction edges by internal photoemission were from 0.4 eV too low to 1.4 eV too high. These figures are from before hydrogen was tethered to the anions in the melt. The channel's gap, which the barrier for electrons subtracts, is unchecked, as are the density, the permittivity and the bonds.", "properties": {}}, "caveats": ["The barriers rest on the dipoles of the film's faces, which the potential and the assumed amount of hydrogen set, and the standard errors leave that out. The potential feels no long-range field, and nothing keeps a film unpolarised. So a stack's barriers are for the film's middle, between faces whose own can differ by 2 eV. An insulator that is grown on a sheet may meet it quite differently, and its screening of the sheet's gap isn't included.", "A stack has a gap if r²SCAN gives it over 0.3 eV at its one k-point. The others are averaged in, and the mean is unsound if they are the majority.", "By our own rule, a cell is partly crystallised if its cations' strongest Bragg peak is over half a perfect crystal's. Glassy ones have 0.15 to 0.4 of it, and some lie between.", "The hybrid's gaps of these glasses can miss those of real films by about 2 eV either way. Silica's is 9.9 eV against a measured 8.9 (Afanas'ev and Stesmans, 2000).", "The quick quench leaves defects in some films, such as molecules of water, or silicon with under four anions."], "this_stack": {"electron_barrier_ev": 1.679, "hole_barrier_ev": 3.139, "r2scan_gap_at_one_k_point_ev": 1.52}, "mean_of_all_stacks": {"electron_barrier_ev": 1.745, "hole_barrier_ev": 3.071, "percent_with_a_gap": 100.0}, "partly_crystallised": false, "strongest_bragg_peak_of_the_cations": 0.238, "closest_pair_across_without_hydrogen": {"atoms": "Te–O", "angstrom": 3.2}, "hydrogens_on_no_anion": 0, "oxygens_with_two_or_more_hydrogens": 0, "quench_ps": 14.4, "structure_from_learned_potential": {"lattice_angstrom": [[12.271, 0.0, 0.0], [-6.135, 10.627, 0.0], [0.0, 0.0, 24.419]], "sites_fractional": [["Mo", 0.1574, 0.6444, 0.078], ["Te", 0.8254, 0.3095, 0.005], ["Te", 0.8239, 0.3089, 0.1501], ["Mo", 0.3241, 0.9777, 0.077], ["Te", 0.9914, 0.6449, 0.0044], ["Te", 0.9906, 0.6434, 0.152], ["Mo", 0.1583, 0.1452, 0.0781], ["Te", 0.8256, 0.8121, 0.0053], ["Te", 0.8253, 0.8123, 0.1522], ["Mo", 0.3256, 0.4793, 0.0783], ["Te", 0.991, 0.1442, 0.0046], ["Te", 0.9927, 0.1447, 0.1522], ["Mo", 0.4926, 0.8127, 0.0782], ["Te", 0.1583, 0.478, 0.0048], ["Te", 0.1585, 0.4787, 0.1519], ["Mo", 0.4917, 0.3123, 0.0776], ["Te", 0.1568, 0.9775, 0.0043], ["Te", 0.1586, 0.9782, 0.1513], ["Mo", 0.6591, 0.646, 0.0789], ["Te", 0.3247, 0.3123, 0.0044], ["Te", 0.3256, 0.3123, 0.1515], ["Mo", 0.8247, 0.9789, 0.0786], ["Te", 0.4927, 0.6457, 0.0049], ["Te", 0.4922, 0.6462, 0.152], ["Mo", 0.6568, 0.1434, 0.0776], ["Te", 0.3249, 0.8106, 0.004], ["Te", 0.3247, 0.812, 0.1511], ["Mo", 0.8251, 0.478, 0.0779], ["Te", 0.4917, 0.1453, 0.0038], ["Te", 0.489, 0.1432, 0.15], ["Mo", 0.9913, 0.8108, 0.0786], ["Te", 0.6586, 0.4797, 0.0046], ["Te", 0.6589, 0.4779, 0.1518], ["Mo", 0.9926, 0.3107, 0.0783], ["Te", 0.6585, 0.9787, 0.0045], ["Te", 0.6581, 0.9788, 0.1521], ["O", 0.854, 0.8795, 0.3168], ["O", 0.1957, 0.7122, 0.4885], ["Hf", 0.3519, 0.9579, 0.5479], ["O", 0.8707, 0.2599, 0.7033], ["O", 0.2168, 0.9252, 0.7932], ["O", 0.8276, 0.0045, 0.3962], ["O", 0.8995, 0.5793, 0.4776], ["O", 0.9593, 0.6245, 0.848], ["Hf", 0.0479, 0.5956, 0.5259], ["Hf", 0.2503, 0.2115, 0.3612], ["O", 0.6013, 0.0996, 0.3455], ["O", 0.3872, 0.1091, 0.5969], ["Hf", 0.0352, 0.3121, 0.5152], ["O", 0.3534, 0.4351, 0.6464], ["O", 0.1787, 0.7809, 0.7077], ["O", 0.8317, 0.3956, 0.6092], ["Hf", 0.586, 0.3503, 0.7405], ["Hf", 0.7145, 0.4596, 0.6181], ["Hf", 0.1852, 0.4297, 0.6223], ["O", 0.3873, 0.908, 0.4123], ["O", 0.6446, 0.1193, 0.5925], ["O", 0.3335, 0.6257, 0.6131], ["Hf", 0.2842, 0.3476, 0.7333], ["Hf", 0.6901, 0.9396, 0.6789], ["O", 0.8642, 0.143, 0.2839], ["O", 0.2456, 0.7229, 0.8046], ["O", 0.1792, 0.1901, 0.7777], ["O", 0.3839, 0.311, 0.5064], ["O", 0.1588, 0.1162, 0.5746], ["O", 0.4153, 0.2938, 0.7612], ["Lu", 0.0462, 0.0923, 0.6464], ["Hf", 0.6842, 0.8009, 0.3611], ["Hf", 0.3415, 0.6299, 0.7826], ["Hf", 0.0751, 0.7204, 0.7892], ["O", 0.1994, 0.1118, 0.4312], ["Hf", 0.7807, 0.2341, 0.3068], ["O", 0.882, 0.4011, 0.2704], ["Hf", 0.3567, 0.8926, 0.7623], ["O", 0.0937, 0.9789, 0.6992], ["O", 0.7045, 0.295, 0.4728], ["Hf", 0.239, 0.0839, 0.7462], ["O", 0.0151, 0.2659, 0.6006], ["Hf", 0.1398, 0.6878, 0.3389], ["Hf", 0.7448, 0.1575, 0.7701], ["O", 0.4347, 0.3188, 0.3202], ["O", 0.3845, 0.7489, 0.7155], ["O", 0.8454, 0.2162, 0.5324], ["O", 0.944, 0.8902, 0.6142], ["Lu", 0.0304, 0.8004, 0.6624], ["O", 0.0992, 0.4819, 0.5593], ["O", 0.1359, 0.537, 0.2972], ["O", 0.6715, 0.3807, 0.3642], ["O", 0.9436, 0.7442, 0.7459], ["O", 0.4578, 0.2076, 0.4181], ["Hf", 0.77, 0.7486, 0.6032], ["O", 0.5721, 0.3618, 0.5684], ["Hf", 0.7583, 0.6576, 0.7331], ["Hf", 0.0362, 0.3997, 0.74], ["O", 0.3249, 0.0789, 0.3406], ["O", 0.4785, 0.7132, 0.8334], ["Hf", 0.5009, 0.9082, 0.3444], ["Hf", 0.8366, 0.2309, 0.6204], ["O", 0.6625, 0.9714, 0.4898], ["O", 0.2271, 0.3655, 0.5501], ["Hf", 0.5434, 0.3076, 0.4885], ["Hf", 0.8447, 0.4484, 0.8185], ["Hf", 0.475, 0.6292, 0.6585], ["Hf", 0.2905, 0.9998, 0.4171], ["O", 0.8396, 0.0551, 0.6405], ["O", 0.6035, 0.2831, 0.6675], ["O", 0.7273, 0.5076, 0.7809], ["O", 0.7298, 0.0778, 0.8475], ["O", 0.6234, 0.4963, 0.687], ["Hf", 0.2446, 0.7157, 0.6483], ["O", 0.7381, 0.8562, 0.5494], ["Hf", 0.5519, 0.4615, 0.3743], ["O", 0.3317, 0.8183, 0.3021], ["O", 0.2202, 0.9583, 0.499], ["Hf", 0.8038, 0.6786, 0.4691], ["O", 0.9951, 0.5367, 0.759], ["Hf", 0.5476, 0.7812, 0.5467], ["O", 0.7459, 0.9781, 0.757], ["O", 0.0356, 0.7378, 0.2921], ["Hf", 0.5026, 0.0944, 0.6526], ["Hf", 0.6362, 0.8778, 0.8236], ["Hf", 0.5128, 0.2087, 0.3386], ["O", 0.8684, 0.2982, 0.3769], ["O", 0.4184, 0.6311, 0.4916], ["O", 0.9893, 0.1168, 0.4932], ["O", 0.6319, 0.0649, 0.6967], ["O", 0.7094, 0.7738, 0.445], ["O", 0.6743, 0.2722, 0.7819], ["O", 0.552, 0.8286, 0.6254], ["O", 0.7762, 0.3993, 0.8933], ["O", 0.1061, 0.711, 0.5971], ["O", 0.1648, 0.3778, 0.451], ["O", 0.134, 0.5288, 0.6759], ["O", 0.3983, 0.059, 0.7215], ["O", 0.3688, 0.9017, 0.6253], ["Hf", 0.9918, 0.8352, 0.3408], ["Hf", 0.6641, 0.1274, 0.5109], ["O", 0.2371, 0.6266, 0.392], ["O", 0.834, 0.649, 0.6541], ["O", 0.5641, 0.6384, 0.5872], ["O", 0.7046, 0.8639, 0.8957], ["O", 0.2639, 0.2043, 0.6768], ["Lu", 0.3502, 0.2698, 0.5963], ["Lu", 0.0866, 0.4244, 0.3811], ["O", 0.4262, 0.5512, 0.7364], ["O", 0.9382, 0.8741, 0.4883], ["Hf", 0.842, 0.4309, 0.4216], ["O", 0.0899, 0.0367, 0.3312], ["O", 0.7119, 0.7488, 0.7942], ["O", 0.9882, 0.5487, 0.3738], ["O", 0.631, 0.492, 0.4524], ["O", 0.7717, 0.6211, 0.5532], ["O", 0.3722, 0.3958, 0.4039], ["O", 0.2002, 0.4468, 0.7818], ["Hf", 0.1018, 0.0366, 0.5031], ["O", 0.864, 0.7109, 0.3915], ["O", 0.4867, 0.1038, 0.5045], ["O", 0.6054, 0.6218, 0.3413], ["O", 0.6867, 0.7559, 0.6817], ["O", 0.9026, 0.3143, 0.8039], ["Hf", 0.9447, 0.0752, 0.333], ["O", 0.622, 0.2366, 0.2666], ["O", 0.121, 0.3112, 0.6919], ["O", 0.5174, 0.7967, 0.3989], ["O", 0.9842, 0.4253, 0.467], ["O", 0.1082, 0.2512, 0.3503], ["O", 0.6223, 0.8799, 0.3061], ["O", 0.4298, 0.8499, 0.5238], ["Hf", 0.8172, 0.9563, 0.477], ["O", 0.5201, 0.9484, 0.7978], ["Hf", 0.3344, 0.4376, 0.4816], ["Hf", 0.3537, 0.7382, 0.4498], ["O", 0.1421, 0.8462, 0.3856], ["H", 0.8864, 0.4752, 0.2861], ["H", 0.0634, 0.4905, 0.2734], ["H", 0.3323, 0.8052, 0.2629], ["H", 0.6477, 0.3103, 0.2442], ["H", 0.8146, 0.4711, 0.9173], ["H", 0.7997, 0.1164, 0.873], ["H", 0.7248, 0.7227, 0.8297], ["H", 0.6493, 0.7855, 0.9139]]}, "structure_after_r2scan": {"lattice_angstrom": [[12.271, 0.0, 0.0], [-6.135, 10.627, 0.0], [0.0, 0.0, 24.419]], "sites_fractional": [["Mo", 0.1013, 0.5706, 0.0853], ["Te", 0.7696, 0.2375, 0.0116], ["Te", 0.7707, 0.2366, 0.1561], ["Mo", 0.2688, 0.9076, 0.0846], ["Te", 0.9377, 0.5738, 0.0115], ["Te", 0.9361, 0.5748, 0.1583], ["Mo", 0.1018, 0.0712, 0.0842], ["Te", 0.7688, 0.7397, 0.0117], ["Te", 0.77, 0.7408, 0.1581], ["Mo", 0.2705, 0.408, 0.085], ["Te", 0.9362, 0.0719, 0.01], ["Te", 0.9374, 0.0714, 0.1586], ["Mo", 0.4375, 0.7388, 0.0852], ["Te", 0.1035, 0.406, 0.0109], ["Te", 0.1028, 0.4046, 0.159], ["Mo", 0.4365, 0.2381, 0.085], ["Te", 0.1033, 0.9065, 0.01], ["Te", 0.1025, 0.9067, 0.1587], ["Mo", 0.6013, 0.573, 0.0849], ["Te", 0.2701, 0.2401, 0.0115], ["Te", 0.2688, 0.2387, 0.1581], ["Mo", 0.7693, 0.9081, 0.0846], ["Te", 0.4362, 0.5733, 0.0107], ["Te", 0.4363, 0.573, 0.1595], ["Mo", 0.5995, 0.0699, 0.0847], ["Te", 0.2694, 0.7388, 0.0119], ["Te", 0.2694, 0.7397, 0.1575], ["Mo", 0.7708, 0.4071, 0.0847], ["Te", 0.4353, 0.0725, 0.0104], ["Te", 0.4347, 0.0713, 0.1591], ["Mo", 0.9378, 0.741, 0.0843], ["Te", 0.6027, 0.4061, 0.0113], ["Te", 0.6031, 0.4075, 0.1573], ["Mo", 0.9392, 0.2378, 0.0845], ["Te", 0.6009, 0.9056, 0.0109], ["Te", 0.6026, 0.9062, 0.1591], ["O", 0.8658, 0.8957, 0.3145], ["O", 0.2083, 0.7312, 0.4868], ["Hf", 0.364, 0.9745, 0.5463], ["O", 0.886, 0.2803, 0.7011], ["O", 0.2309, 0.9447, 0.7917], ["O", 0.8422, 0.0214, 0.3947], ["O", 0.912, 0.5969, 0.4755], ["O", 0.974, 0.6433, 0.8466], ["Hf", 0.0605, 0.6142, 0.5239], ["Hf", 0.2614, 0.2271, 0.358], ["O", 0.6134, 0.1163, 0.344], ["O", 0.3996, 0.127, 0.5955], ["Hf", 0.0484, 0.3308, 0.5136], ["O", 0.368, 0.4531, 0.6446], ["O", 0.1929, 0.7999, 0.706], ["O", 0.844, 0.4146, 0.6082], ["Hf", 0.6008, 0.3698, 0.7392], ["Hf", 0.7266, 0.4779, 0.6166], ["Hf", 0.1994, 0.4491, 0.6206], ["O", 0.398, 0.9245, 0.4103], ["O", 0.6589, 0.1402, 0.5911], ["O", 0.3477, 0.6441, 0.6124], ["Hf", 0.298, 0.3669, 0.7319], ["Hf", 0.7026, 0.9576, 0.6776], ["O", 0.8762, 0.1583, 0.2824], ["O", 0.2606, 0.7423, 0.8029], ["O", 0.1951, 0.2102, 0.7767], ["O", 0.3947, 0.3268, 0.5045], ["O", 0.1725, 0.1345, 0.5726], ["O", 0.4294, 0.3122, 0.7586], ["Lu", 0.0598, 0.1093, 0.6441], ["Hf", 0.6975, 0.8194, 0.3593], ["Hf", 0.3584, 0.6513, 0.7813], ["Hf", 0.0898, 0.7395, 0.7881], ["O", 0.2092, 0.1287, 0.4287], ["Hf", 0.7907, 0.2482, 0.3033], ["O", 0.8936, 0.4141, 0.2673], ["Hf", 0.3721, 0.9127, 0.7614], ["O", 0.1079, 0.9975, 0.6976], ["O", 0.7171, 0.314, 0.4718], ["Hf", 0.2535, 0.1034, 0.7445], ["O", 0.0286, 0.2855, 0.5992], ["Hf", 0.1512, 0.7032, 0.3368], ["Hf", 0.7609, 0.178, 0.7683], ["O", 0.4472, 0.3357, 0.319], ["O", 0.3992, 0.7699, 0.7143], ["O", 0.8594, 0.2369, 0.5309], ["O", 0.9577, 0.9083, 0.6128], ["Lu", 0.0437, 0.8176, 0.6611], ["O", 0.1123, 0.501, 0.5573], ["O", 0.1472, 0.55, 0.2966], ["O", 0.6812, 0.3983, 0.3646], ["O", 0.9576, 0.7619, 0.7441], ["O", 0.4674, 0.2188, 0.4181], ["Hf", 0.7833, 0.766, 0.6016], ["O", 0.5845, 0.3794, 0.5664], ["Hf", 0.7724, 0.676, 0.7322], ["Hf", 0.0512, 0.42, 0.7383], ["O", 0.3367, 0.0962, 0.3391], ["O", 0.4962, 0.7346, 0.8316], ["Hf", 0.5129, 0.9252, 0.3423], ["Hf", 0.8501, 0.2492, 0.6188], ["O", 0.6771, 0.9901, 0.4896], ["O", 0.2411, 0.3854, 0.5486], ["Hf", 0.5562, 0.3266, 0.4863], ["Hf", 0.8601, 0.4677, 0.8178], ["Hf", 0.4903, 0.6463, 0.6567], ["Hf", 0.3012, 0.0159, 0.4149], ["O", 0.8525, 0.0732, 0.6394], ["O", 0.6162, 0.3029, 0.6658], ["O", 0.7417, 0.5265, 0.7797], ["O", 0.745, 0.1003, 0.8455], ["O", 0.6363, 0.5159, 0.686], ["Hf", 0.2597, 0.7353, 0.6472], ["O", 0.7519, 0.8717, 0.5471], ["Hf", 0.5629, 0.4801, 0.3719], ["O", 0.3444, 0.8296, 0.3002], ["O", 0.2334, 0.9776, 0.4971], ["Hf", 0.8166, 0.6967, 0.467], ["O", 0.0098, 0.5566, 0.7574], ["Hf", 0.5609, 0.7993, 0.5446], ["O", 0.7576, 0.9954, 0.7554], ["O", 0.0438, 0.7475, 0.2897], ["Hf", 0.5163, 0.1137, 0.6508], ["Hf", 0.6545, 0.8991, 0.8238], ["Hf", 0.5248, 0.2255, 0.338], ["O", 0.8789, 0.3157, 0.3737], ["O", 0.4306, 0.6479, 0.4895], ["O", 0.0021, 0.1353, 0.4924], ["O", 0.6461, 0.0843, 0.6946], ["O", 0.7223, 0.7918, 0.4432], ["O", 0.6903, 0.2918, 0.7789], ["O", 0.5667, 0.8468, 0.6231], ["O", 0.7922, 0.4039, 0.8906], ["O", 0.1229, 0.7329, 0.5949], ["O", 0.1773, 0.3938, 0.4493], ["O", 0.1467, 0.548, 0.6736], ["O", 0.4129, 0.0783, 0.7198], ["O", 0.3855, 0.9215, 0.624], ["Hf", 0.0038, 0.8501, 0.3367], ["Hf", 0.6779, 0.1468, 0.5097], ["O", 0.2473, 0.6418, 0.3916], ["O", 0.847, 0.6662, 0.6525], ["O", 0.5784, 0.6558, 0.5854], ["O", 0.7399, 0.8992, 0.8924], ["O", 0.2761, 0.2226, 0.6752], ["Lu", 0.364, 0.2878, 0.5945], ["Lu", 0.0974, 0.4395, 0.3791], ["O", 0.4409, 0.5706, 0.7347], ["O", 0.9522, 0.8921, 0.4866], ["Hf", 0.8544, 0.4479, 0.4191], ["O", 0.1026, 0.0525, 0.3286], ["O", 0.7293, 0.7695, 0.7929], ["O", 0.0004, 0.5664, 0.3724], ["O", 0.6404, 0.5105, 0.4508], ["O", 0.7847, 0.6382, 0.5514], ["O", 0.3842, 0.4119, 0.4022], ["O", 0.2157, 0.4682, 0.7799], ["Hf", 0.1151, 0.0555, 0.5009], ["O", 0.8784, 0.7295, 0.3897], ["O", 0.4999, 0.1197, 0.5041], ["O", 0.6172, 0.6408, 0.3393], ["O", 0.7003, 0.774, 0.6802], ["O", 0.9192, 0.3342, 0.8015], ["Hf", 0.9568, 0.0907, 0.3305], ["O", 0.6315, 0.2553, 0.2665], ["O", 0.1356, 0.3312, 0.6904], ["O", 0.5307, 0.8159, 0.3977], ["O", 0.9968, 0.442, 0.4645], ["O", 0.1188, 0.2668, 0.3485], ["O", 0.6371, 0.9005, 0.3052], ["O", 0.4423, 0.8668, 0.5221], ["Hf", 0.8309, 0.974, 0.4754], ["O", 0.5344, 0.968, 0.7964], ["Hf", 0.3465, 0.4542, 0.4795], ["Hf", 0.3667, 0.7558, 0.4478], ["O", 0.1534, 0.862, 0.382], ["H", 0.8959, 0.4914, 0.2776], ["H", 0.0742, 0.5025, 0.2731], ["H", 0.3429, 0.8057, 0.262], ["H", 0.6526, 0.3281, 0.2438], ["H", 0.824, 0.4563, 0.9226], ["H", 0.809, 0.1384, 0.8732], ["H", 0.7538, 0.7525, 0.8282], ["H", 0.7177, 0.827, 0.9151]]}, "definitions": "The barrier for holes is the channel's valence edge less the insulator's, and that for electrons is the insulator's conduction edge less the channel's. By our own rule, the glass's valence edge passes over one filled level for every 20 anions, which in oxides usually puts it 0.2 to 0.7 eV under the highest, and with nitrogen can put it further. Its conduction edge passes over up to as many empty levels that are spread over fewer than ten atoms.", "run_times": ["r²SCAN and HSE06 on the channel in our DFT code, 2 runs (3 to 12 atoms): 17 to 235 s each on 16 vCPUs (AMD EPYC, Intel Xeon).", "melt, quench and vibrations of the glass with PET-MAD, 6 runs (106 atoms): 2,102 to 2,278 s each on 4 vCPUs (AMD EPYC).", "r²SCAN relaxation of the glass in our DFT code, 6 runs (106 atoms): 373 to 878 s each on 16 vCPUs (AMD EPYC, Intel Xeon).", "levels of the glass in our DFT code, once with HSE06 and twice with dielectric-dependent PBE0, 6 runs (106 atoms): 499 to 894 s each on 16 vCPUs (AMD EPYC, Intel Xeon).", "melt and quench of the film with PET-MAD, 16 runs (145 atoms): 1,358 to 2,782 s each on 4 vCPUs (AMD EPYC, Intel Xeon).", "relaxation of the sheet on the film with PET-MAD and D3, 16 runs (181 atoms): 408 to 820 s each on 4 vCPUs (AMD EPYC, Intel Xeon).", "r²SCAN+rVV10 relaxation of the stack in our DFT code, 16 runs (181 atoms): 124 to 483 s each on 16 vCPUs (AMD EPYC, Intel Xeon)."]}